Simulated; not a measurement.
{"formula": "SrLa4As5", "space_group": "Immm", "property": "optical response and colour of a metal", "method": {"name": "r²SCAN+rVV10", "program": "dft", "known_error": "In our tests on 21 metals, its reflectance near 633 nm missed the measured one by 4 percentage points in the median, but by 19 to 28 in copper, TiN and AuAl₂, and in an earlier test by 38 in VN."}, "notes": ["The spectrum is that of independent particles, without local fields or spin–orbit coupling. The free electrons' damping isn't calculated, but taken as 0.1 eV. The transitions between bands are smeared by 0.1 eV, and their lifetimes, which would smooth peaks and dips, are left out.", "A reflectance is a flat surface's at normal incidence, and the colour is that of its mirror reflection in daylight. They and ε are means over polarisations. The film is free-standing and has that mean ε, and the sunlight is AM1.5G. The sphere is far smaller than the wavelength, and a value for a range is a mean over photon energy. The dip is the lowest clear local minimum from 390 to 750 nm, and its place is only rough.", "r²SCAN+rVV10 misplaces the f levels of La, so the transitions from or to them are unreliable.", "The lowest plasmon is taken as the first energy at which ε₁ rises through zero with an ε₂ under 2, or under 5 if that zero is sharp. The strongest peak of energy loss can lie far higher. Over 8 eV ε₁ often grazes zero, so the plasmon can be many eV wide, and another zero could have counted. Its energy hasn't been tested against measurement."], "values": {"unscreened_plasma_energy_of_free_electrons_eV": 2.26, "least_unscreened_plasma_energy_over_polarisations_eV": 1.82, "polarisation_of_plasmon_and_onset": "along b", "lowest_plasmon_eV": 10.42, "interband_onset_eV": null, "reflectance_percent": {"450 nm": 26, "550 nm": 28, "633 nm": 27, "650 nm": 28}, "permittivity_at_633_nm": {"ε1": 4.9, "ε2": 6.1}, "dip_in_reflectance": {"wavelength_nm": 460, "reflectance_percent": 26}, "interband_ε2": {"0.5 eV": 16, "0.75 eV": 5.4, "1 eV": 6.0, "1.25 eV": 7.2, "1.5 eV": 7.5, "2 eV": 5.8, "3 eV": 5.8, "5 eV": 6.9}, "colour_CIELAB": {"L*": 59, "a*": -1, "b*": 1, "C*": 1}, "sunlight_absorbed_by_an_opaque_piece_percent": 68, "daylight_through_a_10_nm_film_percent": 54, "width_of_hyperbolic_range_eV": 0.0, "absorption_of_a_small_sphere_in_water_um2_per_um3": {"400 to 700 nm": 13, "700 to 1350 nm": 8.6}, "mean_interband_ε2_from_800_to_2500_nm": 7.3}, "structure": {"cell": {"a": 4.382, "b": 6.184, "c": 21.951}, "sites": [["Sr", "2a", 0, 0, 0], ["La", "4i", 0, 0, 0.2003], ["La", "4i", 0, 0, 0.4013], ["As", "2d", 0.5, 0, 0.5], ["As", "4j", 0.5, 0, 0.1055], ["As", "4j", 0.5, 0, 0.3013]], "relaxed_in": "r²SCAN+rVV10", "starting_structure": "a calculated one from the Alexandria database"}, "ground_state": {"method": "r²SCAN+rVV10", "program": "dft", "energy_above_hull_meV_per_atom": 61, "magnetic_order": "none"}, "notes_on_the_results": {"notes": ["The free electrons' plasma energy is 2.26 eV (2.4 along a, 2.5 along b and 1.8 along c). The plasmon is given for light polarised along b, where the crystal conducts best. That polarisation's ε₁ first rises through zero at 0.80 eV, but with an ε₂ of 5.7 that is too damped to count as a plasmon. The lowest zero that is sharp, or has little loss, is the plasmon at 10.42 eV.", "Up to 8 eV, the mean ε₂ of the transitions between bands has local peaks of 7.5 at 1.4 eV and 8.6 at 4.4 eV. For light polarised along b, the ε₂ of the transitions between bands is already over 1 at 0.3 eV, the lowest energy that is looked at, so no onset is given. A clear window, in which it stays under 1 just above the plasmon, is looked for only where the plasmon lies under 5 eV.", "At 633 nm, depending on the polarisation, it reflects 26% along a, 28% along b and 27% along c, a contrast of 2 points.", "Between 0.5 and 5 eV, a small sphere of it in water absorbs with its most prominent peak at 0.80 eV, where its cross-section for each volume is 12 μm² per μm³ and ε is −4.2 + 6.4i for the polarisation that absorbs most. By 5 eV that cross-section has risen further, to 43. The sphere's plasmon needs ε₁ near −3.5 and a small ε₂.", "From 6.02 eV to 6.23 eV, ε₁ is negative for one polarisation and positive for another, and that is the widest of several such stretches. But to count as hyperbolic it has to be larger in size than ε₂ in both, and no such range is 0.05 eV wide. Within that stretch it comes nearest at 6.12 eV, where ε is −0.27 + 7.9i along a, 0.11 + 7.0i along b and 0.25 + 7.7i along c."]}, "run_times": {"this_property": ["r²SCAN+rVV10 single point with independent-particle optics (10 atoms, 240 k-points, 120-point k-mesh for the optics, 199 bands, k·p interpolation between the k-points): 57 s on 16 vCPUs (AMD EPYC)."]}}